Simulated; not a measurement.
{"formula": "HfP", "space_group": "P6_3/mmc", "property": "relaxed structure and formation energy", "method": {"name": "r²SCAN", "program": "dft", "known_error": "On compounds other than oxides and halides in our tests, it missed measured formation enthalpies by 0.06 eV per atom and volumes by 1.6% on average. Its competing phases and elements may have used one too. Put on one zero, their energies agreed within 0.13 meV per atom in nine of ten, but about one magnetic run in fifty ended in another state."}, "notes": ["A learned potential took the relaxation's first steps, and DFT finished it. No distortion of lower symmetry was looked for, except any that an order of spins or orbitals brings, so the crystal may be unstable against one.", "The values with spin–orbit coupling rest on a further run, with no atom moved. All the others leave it out.", "The hull is built from a list of measured and predicted phases of these elements, in the same method. Most of those were relaxed by a learned potential and then loosely by DFT, which in a few left the potential's cell as it was.", "In our tests the cohesive energies of 22 transition metals missed by 0.4 eV per atom on average, and a compound carries its elements' errors in proportion.", "The states at the Fermi level are averaged over about 0.1 eV.", "A label such as P1 counts that element's sites, in the structure's order.", "The formation energy is relative to hcp Hf and black P (measured enthalpies usually start from red P or else from white P, which lies higher)."], "values": {"formation_energy_eV_per_atom": -1.437, "energy_above_hull_meV_per_atom": 0, "cohesive_energy_eV_per_atom": 6.31, "band_gap_eV": 0.0, "states_at_fermi_level_per_eV_per_atom": 0.27, "unenhanced_sommerfeld_coefficient_mJ_per_K2_per_mol_of_atoms": 0.64, "density_g_per_cm3": 9.68, "volume_Å3_per_atom": 17.96, "magnetic_order": "none", "formation_energy_with_spin_orbit_eV_per_atom": -1.436, "band_gap_with_spin_orbit_eV": 0.0, "states_at_fermi_level_with_spin_orbit_per_eV_per_atom": 0.26, "dimensions_of_bonding": 3, "is_polar": false, "nearest_neighbours_Å": {"Hf–P": 2.56}, "neighbours": {"Hf": "6 P (3 at 2.56 and 3 at 2.68 Å) and 10 Hf (1 at 3.30, 3 at 3.57 and 6 at 3.67 Å) [HfP₆ octahedron]", "P1": "6 Hf at 2.56 Å", "P2": "6 Hf at 2.68 Å"}, "lowest_mixture_of_other_formulas": [{"formula": "Hf5P6", "space_group": "C2/m", "share_of_atoms": 0.688, "formation_energy_eV_per_atom": -1.298, "structure_is_from": "Alexandria"}, {"formula": "Hf3P2", "space_group": "Pnma", "share_of_atoms": 0.312, "formation_energy_eV_per_atom": -1.26, "structure_is_from": "the Materials Project"}], "energy_above_that_mixture_meV_per_atom": -151}, "measured": ["Measured: density 9.78 g/cm³ (hexagonal, theoretical density).", "Measured: density 9.78 g/cm³ (X-ray)."], "structure": {"cell": {"a": 3.665, "c": 12.348}, "sites": [["Hf", "4f", "1/3", "2/3", 0.6163], ["P", "2a", 0, 0, 0], ["P", "2c", "1/3", "2/3", 0.25]], "relaxed_in": "r²SCAN", "before_relaxation": {"source": "a calculated one from the Materials Project", "space_group": "P6_3/mmc", "cell": {"a": 3.658, "c": 12.342}, "sites": [["Hf", "4f", "1/3", "2/3", 0.6163], ["P", "2a", 0, 0, 0], ["P", "2c", "1/3", "2/3", 0.25]]}}, "notes_on_the_results": {"notes": ["Through its 6 P, Hf shares a face with 1 Hf, edges with 9 Hf, and corners with 9 Hf (Hf–P–Hf 134 to 180°).", "Learned potentials relaxed some other structures of this formula and put them higher, and DFT didn't calculate them. The nearest is in space group Fm-3m, and is estimated to lie about 60 meV per atom higher.", "The relaxed crystal is itself among the listed phases, one from the Materials Project, and the Materials Project or the COD lists a sample in its space group.", "No lower state came from starting with parallel spins.", "Its electrons could fill whole bands, but these overlap the next by at least 1.17 eV."]}, "run_times": {"relaxation_and_ground_state": ["r²SCAN single point, 5 runs (8 atoms): from 5 s (300 k-points, light settings) to 11 s (784 k-points) on 4 vCPUs (AMD EPYC), summing to 45 s.", "r²SCAN relaxation (8 atoms, 300 k-points, 4 steps): 10 s on 4 vCPUs (AMD EPYC).", "r²SCAN single point with band energies (8 atoms, 484 k-points, bands at 148 k-points): 17 s on 4 vCPUs (AMD EPYC).", "r²SCAN single point with density of states (8 atoms, 192 k-points, 1,536-point k-mesh for the density of states): 10 s on 4 vCPUs (AMD EPYC).", "r²SCAN+SOC single point with density of states (8 atoms, 192 k-points, 1,536-point k-mesh for the density of states): 15 s on 16 vCPUs (AMD EPYC).", "Together these used 9.5 vCPU-minutes."]}}